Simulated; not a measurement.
{"formula": "HoNiSb", "space_group": "F-43m", "property": "the gap and the moments in HISS, a hybrid with two range separations", "method": {"name": "a middle-range hybrid, starting from the crystal as relaxed in r²SCAN", "program": "dft", "run_in": "HISS", "in_general": "HISS has exact exchange only at middle range (Lucero et al., 2012). Spin–orbit coupling and zero-point motion are left out. Allowing for those, in our tests it usually beat HSE06 in main-group semiconductors above 1.5 eV (tetrahedral ones mostly within 0.3), copper and silver halides, and wide-gap ionic crystals, though there it stays too narrow. Narrower gaps were too wide, and transition-metal oxides' by up to 3 eV. The DFT code gives the levels and the moments, and our own scripts find the band edges among them.", "caveats": ["The 4f electrons of Ho are held in the core, so these bands lack their levels, some of which may really lie inside a gap.", "The authors of HISS fitted its three parameters partly to the band gaps of a small set of solids, and this crystal may have been among them.", "Our PAW files hold the 4f electrons of Ho in the core, as those of a trivalent ion, so its 4f moments and levels are left out unless a method treats that shell by name."]}, "notes": ["The DFT code calculated the crystal as relaxed in r²SCAN, with no atom moved, in HISS, which has exact exchange only at middle range, on PBE: at most 36%, where two electrons are 0.8 Å apart, and none where they meet or are far apart.", "The 4f electrons of Ho are held in the core, so these bands lack their levels, some of which may really lie inside a gap."], "structure": {"cell": {"a": 6.286}, "sites": [["Ho", "4a", 0, 0, 0], ["Ni", "4c", 0.25, 0.25, 0.25], ["Sb", "4b", 0.5, 0.5, 0.5]], "relaxed_in": "r²SCAN", "starting_structure": "a measured one from the Crystallography Open Database"}, "values": {"band_gap_by_HISS_in_eV": 0.43, "excess_of_the_least_direct_gap_over_the_band_gap_by_HISS_in_eV": 1.21}, "notes_on_the_results": {"notes": ["Band gap (HISS): 0.43 eV, indirect, from Γ to X. The least direct gap is 1.64 eV, at a point near k = (0.17, 0.06, 0). r²SCAN's own gap is 0.40 eV, and its least direct gap is 1.32 eV. Here k is in the reciprocal axes of the conventional cell."]}, "run_times": {"this_calculation": ["HISS single point with band energies (3 atoms, 6×6×6 k-mesh, bands at 1 k-point): 18 s on 16 vCPUs (AMD EPYC)."]}}